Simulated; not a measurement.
{"property": "adsorption energy", "adsorbate": "C4F6", "adsorbate_name": "hexafluorobutadiene", "adsorbate_formula": "C4F6", "surface": "bare hexagonal La₂O₃(0001)", "series": ["Adsorption of the fluorocarbons on bare hexagonal La₂O₃(0001), changing the carbon frame", "Adsorption of C4F6 on bare oxides, changing the oxide"], "definition": "The energy of the slab with one adsorbate, less those of the relaxed clean slab and the free adsorbate, so that a negative one means binding. It has no zero-point, thermal or spin–orbit term.", "method": "Plane-wave PAW DFT, with a dipole correction and Gaussian smearing of 0.01 eV, extrapolated to none. r²SCAN+rVV10 relaxed the slabs at a cutoff of 570 eV with the Γ point. rev-vdW-DF2, RPBE-D3, HSE06-D3 and ωB97M-V are self-consistent single points on those structures, at 510 eV (570 for ωB97M-V). D3 is the dftd3 library's, with zero damping for RPBE and Becke–Johnson damping for HSE06. The free adsorbate is in a box, at Γ, relaxed from a conformer that the learned potential OrbMol chose. The DFT code's cutoffs are the middle of a smooth edge, and its single points have its search for lower electronic states. The slab's runs have no spin, and that with the adsorbate was tested for a magnetic state.", "slab": "The slab was cut from the bulk crystal, with 2 layers of five planes, of which the lowest is held. Its back is bare and relaxed. Its cell has 54 O and 36 La, and one adsorbate on one side, which is 0.83 per nm².", "search": "The learned potential PET-MAD with D3 and another learned potential proposed poses from 240 starts and 64 further moves. DFT took a few steps in 10 trials, and went on to relax 3. The search was for the whole molecule, and didn't look for its reactions, whose products may lie much lower. Starts were put in contact, so a barrier may lie between the gas and a structure here.", "known_errors": "Against 25 measured energies of small molecules on bare MgO, TiO₂ and ZnO, r²SCAN+rVV10 passed our check. It missed them by 0.12 eV on average (20% of their mean), always binding too strongly, and changes between like cases by 0.08 eV (23%). The other methods' errors in the energies were 9% in rev-vdW-DF2, 17% in RPBE-D3, 24% in HSE06-D3 and 19% in ωB97M-V. None of those adsorbates had F, so this case counts as unchecked. In 76 adsorptions of molecules on silicon and, less often, its oxide and nitride, mostly weak ones, the mean differences from our values corrected to CCSD(T) were 8% (0.05 eV) for r²SCAN+rVV10, 10% for rev-vdW-DF2, 12% for ωB97M-V, 15% for RPBE-D3 and 17% for HSE06-D3. In 70 random cases, two searches that were at least as thorough as this one differed by over 0.05 eV in five (by up to 1.2 eV, or about 50%), and in a sixth only one of them found a minimum with the molecule whole. So a lower structure is missed in a few per cent or more. In 25 cases, 1.3 to 2 times the area moved the energy by 0.02 eV on average (1%), and 0.19 at most. In 27 cases on nine crystalline faces, a slab half as thick again moved it by 0.01 eV on average (1%) and 0.08 at most, but on rutile TiO₂(110) the thickness moved it by up to 0.3 eV (12%).", "adsorption_energy_eV": {"r²SCAN+rVV10": -1.98, "rev-vdW-DF2": -1.54, "RPBE-D3": -1.1, "HSE06-D3": -1.92, "ωB97M-V": -1.99}, "agreement": "The 5 functionals agree on the sign. They span 0.89 eV, or 45% of r²SCAN+rVV10's value.", "lower_product_from_another_start": {"about": "So in r²SCAN+rVV10 the whole adsorbate is at best metastable. The barrier to this wasn't calculated and may be high, and other products may lie lower.", "binding": "It is split into 3 × F (bonded to the surface's La) and C4F3 (bonded to the surface's La and O). Within the adsorbate 3 C–F bonds opened. Within the slab 3 La–O bonds opened and 3 La–O bonds formed.", "energy_from_the_same_zero_eV": {"r²SCAN+rVV10": -5.52, "rev-vdW-DF2": -4.94, "RPBE-D3": -4.59, "HSE06-D3": -5.26, "ωB97M-V": -5.38}}, "log10_of_the_desorption_rate_per_s": {"about": "Only an estimate, which takes the binding energy for the barrier. Its prefactor of 1e16 per second is assumed, and could be off by two or three powers of ten. Each 0.1 eV of error in the energy is about another, and r²SCAN+rVV10 mostly binds too strongly, so the true rate is probably higher, and may lie outside the range. A reaction may come first.", "150 °C": {"r²SCAN+rVV10": -8, "range_over_the_functionals": [-8, 3]}, "300 °C": {"r²SCAN+rVV10": -1, "range_over_the_functionals": [-1, 6]}}, "in_r²SCAN+rVV10": {"geometry": {"about": "A bond here is a distance within 0.4 Å of the sum of two covalent radii, or 0.3 Å with H.", "binding": "1 of its C is bonded to 1 La of the surface; 1 of its C is bonded to 1 O of the surface; 3 of its F are each bonded to 1 La of the surface; 1 of its F is bonded to 2 La of the surface. Within the slab 1 La–O bond formed.", "bonds_to_the_surface": {"adsorbate C (which had bonds to 1 C and 2 F) to surface La (which had bonds to 6 O)": {"ang": [2.66], "bond_index_ICOBI": [0.45]}, "adsorbate C (which had bonds to 1 C and 2 F) to surface O (which had bonds to 3 La)": {"ang": [1.29], "bond_index_ICOBI": [1.23]}, "adsorbate F (which had bonds to 1 C) to surface La (which had bonds to 6 O)": {"ang": [2.66, 2.81, 2.82, 2.85, 2.93], "bond_index_ICOBI": [0.17, 0.13, 0.1, 0.12, 0.1]}}, "height_of_its_lowest_F_over_the_outermost_O_ang": 1.5, "its_most_changed_bonds_free_and_adsorbed_ang": {"C–C": [[1.333, 1.507], [1.333, 1.463], [1.437, 1.34]], "C–F": [[1.308, 1.47], [1.312, 1.438], [1.312, 1.435], [1.309, 1.411]]}, "largest_move_in_the_slab_but_for_H_ang": {"O": 1.06}, "shortest_distance_to_its_periodic_images_ang": 6.69}, "parts_of_the_energy_eV": {"straining_the_slab": 2.12, "straining_the_adsorbate": 4.72, "joining_the_two_in_those_shapes": -8.82}, "rVV10's_term_within_the_whole_eV": -0.45, "bader_charges_e": {"net_on_the_adsorbate's_atoms": -0.29, "at_its_closest_bonds_before_and_after": {"adsorbate C (which had bonds to 1 C and 2 F)": [1.26, 0.66], "surface O (which had bonds to 3 La)": [-1.38, -1.35], "adsorbate F (which had bonds to 1 C)": [-0.67, -0.68], "surface La (which had bonds to 6 O)": [2.09, 2.08]}}, "dipole_of_the_free_adsorbate_debye": 1.0, "shift_of_the_vacuum_level_on_adsorption_eV": 0.86, "structure": {"about": "In Å, from the slab's nearest atom, with z along the outward normal.", "cell_ang": [[11.786, 0.0, 0.0], [-5.893, 10.207, 0.0], [0.0, 0.0, 31.0]], "adsorbate": ["F 0.89 3.80 0.94", "C 1.42 2.43 1.00", "F 2.82 2.71 1.20", "C 0.93 1.85 2.25", "F 1.14 2.52 3.40", "C 0.32 0.67 2.34", "F -0.01 0.20 3.54", "C 0.00 -0.33 1.25", "F -1.24 -0.91 1.59", "F 0.90 -1.42 1.45"], "nearest_atoms_of_the_slab": ["O 0.00 0.00 0.00", "La 0.02 2.26 -1.26", "La 4.01 2.07 -1.08", "La 2.08 -1.32 -1.10", "O 2.09 3.35 -1.58", "La -2.06 -1.32 -1.11", "La 1.96 5.63 -1.08", "O 1.99 -3.58 -0.62", "O -1.96 3.24 -0.53", "O 0.00 6.71 -0.48", "O -2.00 -3.54 -0.42", "O 3.97 -0.16 -0.43", "O -3.94 -0.12 -0.52", "O 5.92 3.25 -0.46", "O -0.24 4.54 -2.63", "La -1.93 5.51 -1.07"]}}, "orbital_levels_from_the_vacuum_eV": {"about": "A thin slab's edges differ from a thick crystal's, and may be those of either face. An empty level within 1.2 eV of the vacuum is left out.", "r²SCAN+rVV10": {"clean_slab_over_the_whole_zone": {"highest_filled": -5.74, "lowest_empty": -1.34}, "free_adsorbate": {"highest_filled": -6.39, "lowest_empty": -1.8}, "clean_slab_on_the_mesh": {"highest_filled": -5.81, "lowest_empty": -1.34}, "with_the_adsorbate_on_the_mesh": {"highest_filled": -6.2, "lowest_empty": -2.48, "shares_of_those_on_the_adsorbate": [0.68, 0.87]}}, "HSE06": {"clean_slab_over_the_whole_zone": {"highest_filled": -6.36}, "free_adsorbate": {"highest_filled": -7.12, "lowest_empty": -1.49}, "clean_slab_on_the_mesh": {"highest_filled": -6.44}, "with_the_adsorbate_on_the_mesh": {"highest_filled": -6.93, "lowest_empty": -2.07, "shares_of_those_on_the_adsorbate": [0.65, 0.85]}}}, "runs_below": "They are those on the slab with its adsorbate, and any that ran out of memory. The references' had like inputs, and are left out with their warnings. The first steps were stopped after six on purpose, which the DFT code can call a failure.", "run_times": ["relaxations with a learned potential, and not DFT (100 atoms): 15 s on one shared H100.", "search for poses with the learned potential PET-MAD-S 1.6.0 and D3 (100 atoms): 1,062 s on 16 vCPUs (Intel Xeon).", "r²SCAN+rVV10 first steps from several poses in the DFT code, 3 runs (100 atoms): 346 to 941 s each on 8 vCPUs (Intel Xeon).", "r²SCAN+rVV10 relaxation, 3 runs (100 atoms): 113 to 605 s each on 8 vCPUs (AMD EPYC, Intel Xeon).", "r²SCAN+rVV10 single point, 2 runs (100 atoms): 463 to 705 s each on 8 vCPUs (Intel Xeon).", "rev-vdW-DF2 and RPBE single points, 2 runs (100 atoms): 54 to 133 s each on 8 vCPUs (AMD EPYC, Intel Xeon).", "HSE06 single point, 2 runs (100 atoms): 780 to 792 s each on 8 vCPUs (Intel Xeon).", "ωB97M-V single point, 2 runs (100 atoms): 1,893 to 2,833 s each on 8 vCPUs (Intel Xeon)."]}